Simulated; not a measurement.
{"formula": "KLi3TiO4", "space_group": "P-1", "property": "electric field gradients and quadrupole couplings", "method": {"name": "r²SCAN", "program": "dft", "known_error": "In our tests on 74 crystals, 83 quadrupole couplings of various elements lay typically 10% from the measured ones, and within 25% four times in five, though small ones can be far off."}, "notes": ["The gradients are for atoms at rest. Vzz is the tensor's principal value of largest size. A coupling is the size of eQVzz/h, for the isotope's tabulated quadrupole moment Q (Stone, IAEA, INDC(NDS)-0833, 2021). A site's number counts its element's sites in the structure's order.", "The remaining notes are on the crystal's structure and ground state.", "In a wide-gap oxide of Ti, V, Nb, Ta, Mo or W, the gap in r²SCAN is typically 0 to 15% below the measured edge of absorption, by our tests."], "caution": "Some of these results are doubtful; see the notes after them.", "values": {"sites": {"K1": {"Vzz_1e21_V_per_m2": 1.29, "asymmetry": 0.44, "isotope": "39K", "quadrupole_coupling_size_MHz": 1.87, "highest_NQR_line_MHz": 0.967}, "K2": {"Vzz_1e21_V_per_m2": -0.73, "asymmetry": 0.96, "isotope": "39K", "quadrupole_coupling_size_MHz": 1.06, "highest_NQR_line_MHz": 0.607}, "Li1": {"Vzz_1e21_V_per_m2": 0.179, "asymmetry": 0.23, "isotope": "7Li", "quadrupole_coupling_size_MHz": 0.173, "highest_NQR_line_MHz": 0.087}, "Li2": {"Vzz_1e21_V_per_m2": 0.132, "asymmetry": 0.16, "isotope": "7Li", "quadrupole_coupling_size_MHz": 0.128, "highest_NQR_line_MHz": 0.064}, "Li3": {"Vzz_1e21_V_per_m2": 0.175, "asymmetry": 0.26, "isotope": "7Li", "quadrupole_coupling_size_MHz": 0.17, "highest_NQR_line_MHz": 0.086}, "Li4": {"Vzz_1e21_V_per_m2": 0.102, "asymmetry": 0.16, "isotope": "7Li", "quadrupole_coupling_size_MHz": 0.099, "highest_NQR_line_MHz": 0.049}, "Li5": {"Vzz_1e21_V_per_m2": 0.2, "asymmetry": 0.44, "isotope": "7Li", "quadrupole_coupling_size_MHz": 0.196, "highest_NQR_line_MHz": 0.101}, "Li6": {"Vzz_1e21_V_per_m2": 0.19, "asymmetry": 0.51, "isotope": "7Li", "quadrupole_coupling_size_MHz": 0.184, "highest_NQR_line_MHz": 0.096}, "Ti1": {"Vzz_1e21_V_per_m2": 4.56, "asymmetry": 0.16, "Vzz_axis": "at 23° to its shortest bond (to O)", "isotope": "49Ti", "quadrupole_coupling_size_MHz": 27.2, "highest_NQR_line_MHz": 5.82}, "Ti2": {"Vzz_1e21_V_per_m2": 4.62, "asymmetry": 0.17, "Vzz_axis": "at 71° to its shortest bond (to O)", "isotope": "49Ti", "quadrupole_coupling_size_MHz": 27.6, "highest_NQR_line_MHz": 5.89}, "O1": {"Vzz_1e21_V_per_m2": 0.79, "asymmetry": 0.74, "isotope": "17O", "quadrupole_coupling_size_MHz": 0.492, "highest_NQR_line_MHz": 0.136}, "O2": {"Vzz_1e21_V_per_m2": 0.62, "asymmetry": 0.24, "isotope": "17O", "quadrupole_coupling_size_MHz": 0.384, "highest_NQR_line_MHz": 0.114}, "O3": {"Vzz_1e21_V_per_m2": 0.64, "asymmetry": 0.82, "isotope": "17O", "quadrupole_coupling_size_MHz": 0.399, "highest_NQR_line_MHz": 0.109}, "O4": {"Vzz_1e21_V_per_m2": -0.58, "asymmetry": 0.46, "isotope": "17O", "quadrupole_coupling_size_MHz": 0.358, "highest_NQR_line_MHz": 0.103}, "O5": {"Vzz_1e21_V_per_m2": 0.89, "asymmetry": 0.28, "isotope": "17O", "quadrupole_coupling_size_MHz": 0.552, "highest_NQR_line_MHz": 0.163}, "O6": {"Vzz_1e21_V_per_m2": 0.65, "asymmetry": 0.56, "isotope": "17O", "quadrupole_coupling_size_MHz": 0.405, "highest_NQR_line_MHz": 0.115}, "O7": {"Vzz_1e21_V_per_m2": 0.58, "asymmetry": 0.39, "isotope": "17O", "quadrupole_coupling_size_MHz": 0.358, "highest_NQR_line_MHz": 0.104}, "O8": {"Vzz_1e21_V_per_m2": -0.55, "asymmetry": 0.6, "isotope": "17O", "quadrupole_coupling_size_MHz": 0.343, "highest_NQR_line_MHz": 0.097}}}, "structure": {"cell": {"a": 5.892, "b": 7.509, "c": 9.995, "alpha": 83.3, "beta": 76.51, "gamma": 79.53}, "sites": [["K", "2i", -0.0049, 0.3806, 0.3866], ["K", "2i", 0.0373, 0.1385, 0.1272], ["Li", "2i", 0.1893, 0.4489, 0.8979], ["Li", "2i", 0.1753, 0.9445, 0.3969], ["Li", "2i", 0.1888, 0.1831, 0.6467], ["Li", "2i", 0.4373, 0.0487, 0.8777], ["Li", "2i", 0.4616, 0.5694, 0.3747], ["Li", "2i", 0.466, 0.3113, 0.1176], ["Ti", "2i", 0.1678, 0.7007, 0.1485], ["Ti", "2i", 0.4492, 0.7952, 0.632], ["O", "2i", 0.141, 0.2052, 0.8485], ["O", "2i", 0.1765, 0.7066, 0.3291], ["O", "2i", 0.1867, 0.9438, 0.5921], ["O", "2i", 0.1859, 0.4753, 0.0921], ["O", "2i", 0.3536, 0.6121, 0.7581], ["O", "2i", 0.3631, 0.8397, 0.0294], ["O", "2i", 0.3746, 0.3332, 0.5111], ["O", "2i", 0.3813, 0.102, 0.2766]], "relaxed_in": "r²SCAN", "starting_structure": "a calculated one from the Materials Project"}, "ground_state": {"method": "r²SCAN", "program": "dft", "energy_above_hull_meV_per_atom": 0, "magnetic_order": "none"}, "notes_on_the_results": {"notes": ["Where the asymmetry is near 1, Vzz's sign and axis say little."]}, "run_times": {"this_property": ["r²SCAN single point with electric field gradients (36 atoms, 100 k-points): 23 s on 16 vCPUs (Intel Xeon)."]}}